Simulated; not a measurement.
{"formula": "Ru6PdP4", "space_group": "P-6m2", "property": "orbital make-up of the electronic states", "method": {"name": "r²SCAN, with Löwdin's projections of the states", "program": "our DFT code", "known_error": "In our tests on 61 crystals, our DFT code and VASP agreed within 0.05 eV on a centre and 1 point on a share nine times in ten, but another choice of orbitals often changes a share by 10 to 60% of itself, and typically moves a centre by 0.1 eV, or by 0.3 for an early metal's d and 0.7 for a metal's p."}, "notes": ["Our DFT code projects the states on free atoms' orbitals, made orthogonal by Löwdin's method, and our own script averages over energy, so counts and shares are approximate.", "A shell's centre is the mean energy of the middle 80% of its filled states, over all its element's atoms, and its marks are the means around their 10% and 90% points. Its count includes its share of the bonds, so a formally empty shell has one too.", "Energies are from the Fermi level, and states are counted down to −12 eV, or −17 for P 3p. A shell may have gaps between its marks, so its centre is a mean and needn't be a level. Weight in a distant band can pull a mark far out, and the centre too.", "Densities of states are of both spins, and are converged to about 5%, except beside narrow peaks and in dips. Those at the Fermi level are averaged over about 0.1 eV, so beside a steep edge they take in its tail.", "The rest of the states lies in shells that aren't named, such as most elements' outer s, or in no orbital, as between the atoms. Most metals' empty p shells aren't projected on, so their neighbours' counts and shares take in part of that weight."], "values": {"filled_shells": {"Ru 4d": {"electrons_per_atom": 7.3, "centre_eV": -2.75, "lower_mark_eV": -6.0, "upper_mark_eV": -0.5}, "Pd 4d": {"electrons_per_atom": 9.3, "centre_eV": -2.33, "lower_mark_eV": -4.5, "upper_mark_eV": -0.7}, "P 3p": {"electrons_per_atom": 3.3, "centre_eV": -5.14, "lower_mark_eV": -7.0, "upper_mark_eV": -1.8}}, "states_at_the_fermi_level_per_eV_per_atom": 0.65, "mean_states_per_eV_per_atom_in_ranges_from_the_fermi_level": {"−1.5 to 0 eV": 1.17, "−0.3 to 0 eV": 0.95, "0 to 0.3 eV": 0.47, "0 to 1.5 eV": 0.43}, "shares_at_the_fermi_level_percent": {"Ru 4d": 77, "Pd 4d": 9, "P 3p": 7, "the rest": 6}, "states_at_the_fermi_level_per_eV_per_atom_of_its_element": {"Ru 4d": 0.91, "Pd 4d": 0.64, "P 3p": 0.13}}, "structure": {"cell": {"a": 7, "c": 3.483}, "sites": [["Ru", "3j", 0.5376, 0.4624, 0], ["Ru", "3k", 0.1933, 0.8067, 0.5], ["Pd", "1a", 0, 0, 0], ["P", "1c", "1/3", "2/3", 0], ["P", "3k", 0.8165, 0.1835, 0.5]], "relaxed_in": "r²SCAN", "starting_structure": "a calculated one from the Alexandria database"}, "ground_state": {"method": "r²SCAN", "program": "our DFT code", "energy_above_hull_meV_per_atom": 91, "magnetic_order": "none"}, "notes_on_the_results": {"notes": ["Within 1.5 eV of the Fermi level the density of states, per eV and atom and averaged over about 0.1 eV, is highest (1.57) at −0.60 eV. It stays above half of that from −2.38 to −0.03 eV, which reaches beyond those 1.5 eV. Within 1.5 eV of the Fermi level it is lowest (0.24) at +1.15 eV."]}, "run_times": {"this_property": ["Our DFT code, r²SCAN single point with density of states (11 atoms, 360 k-points, 2,299-point k-mesh for the density of states): 40 s on 16 vCPUs (Intel Xeon)."]}}